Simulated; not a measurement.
{"formula": "CuInI4", "space_group": "I-4", "property": "Bader charges", "method": {"name": "r²SCAN+rVV10, with Bader's analysis of the density", "program": "our DFT code", "known_error": "In our tests on over 100 crystals, our DFT code's and VASP's mean charges of an element differed by 0.01 e in the median, and by about 0.3 e at most, in perchlorates, where our DFT code's match a calculation with all the electrons."}, "notes": ["A Bader charge is not an oxidation state: in a salt it's usually smaller, and in an alloy it also counts how the atoms share the space.", "Our own script averages the atoms' charges, and gives any maximum of the density on a bond between two like atoms of a non-metal or metalloid to those atoms.", "The values leave out spin–orbit coupling.", "The remaining notes are on the crystal's structure and ground state.", "r²SCAN+rVV10 puts Cu's and Ag's filled d levels too high, so such a compound's gap is typically 1 to 2 eV too narrow, and can close.", "With spin–orbit coupling a gap in r²SCAN+rVV10 is usually too narrow, so it needn't be nearer the real one than the gap without."], "structure": {"cell": {"a": 6.117, "c": 11.95}, "sites": [["Cu", "2a", 0, 0, 0], ["In", "2c", 0, 0.5, 0.25], ["I", "8g", 0.2624, 0.2398, 0.1187]], "relaxed_in": "r²SCAN+rVV10", "starting_structure": "a calculated one, made by putting other elements into a structure from the Materials Project or the Crystallography Open Database and relaxing it with the learned potential PET-OMat"}, "values": {"mean_charges_e": {"Cu": 0.39, "In": 1.12, "I": -0.38}, "mean_basin_volumes_Å3": {"Cu": 16.6, "In": 22.0, "I": 46.3}}, "ground_state": {"method": "r²SCAN+rVV10", "program": "our DFT code", "energy_above_hull_meV_per_atom": 0, "magnetic_order": "none"}, "run_times": {"this_property": ["Our DFT code, r²SCAN+rVV10 single point with Bader charges (6 atoms, 200 k-points): 54 s on 4 vCPUs (Intel Xeon)."]}}